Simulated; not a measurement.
{"material": "amorphous P₁₅Te₅₀S₃₅", "nominal_atomic_percent": {"P": 15.0, "S": 35.0, "Te": 50.0}, "how_its_cells_were_made": "A learned potential (a NEP) cooled 6 melts of about 100 atoms (starting temperature 1200 K) at 0.7 K/ps, under 0.3 GPa, and another, PET-MAD, annealed them. VASP, in r²SCAN+rVV10 without spin, then relaxed each glass's atoms and volume at 0 K. The melts were cooled under a load, which was chosen to bring six trial glasses near their measured densities. So fast a quench leaves more disorder than a real glass has, and the composition may really crystallise or unmix.", "cell": "Number 1 of 6. One cell's values scatter about the glass's.", "atoms_in_the_cell": {"P": 14, "S": 34, "Te": 48}, "structure": {"method": "A learned potential's quench, last relaxed in r²SCAN+rVV10 by our DFT code.", "cubic_cell_side_angstrom": 14.249, "positions_angstrom": {"P": [[4.34, 12.69, 7.13], [4.33, 13.03, 10.61], [1.81, 10.4, 1.58], [1.8, 8.56, 0.11], [11.52, 10.33, 10.84], [2.35, 0.69, 9.11], [7.68, 14.23, 7.12], [13.1, 8.87, 1.37], [8.08, 11.97, 0.78], [2.74, 3.36, 10.46], [2.48, 6.05, 11.94], [6.01, 13.8, 13.59], [2.64, 8.21, 11.12], [4.9, 4.14, 10.6]], "S": [[10.92, 10.55, 8.86], [2.7, 12.48, 11.44], [4.58, 5.59, 12.11], [1.46, 11.96, 0.47], [3.69, 11.29, 5.86], [9.23, 3.86, 9.99], [5.92, 13.52, 6.02], [1.53, 9.44, 12.49], [11.83, 7.74, 2.39], [5.93, 12.06, 0.61], [6.12, 2.75, 11.61], [1.28, 8.23, 9.56], [7.76, 0.41, 13.78], [6.21, 13.08, 11.54], [4.98, 11.8, 8.93], [5.54, 4.66, 8.82], [3.38, 10.34, 2.73], [12.48, 10.21, 0.11], [8.24, 12.85, 2.7], [0.91, 9.2, 6.22], [3.41, 7.38, 0.2], [0.16, 7.35, 0.52], [8.28, 12.98, 8.53], [2.05, 5.3, 9.96], [7.15, 1.81, 7.86], [6.36, 6.43, 0.63], [13.42, 11.41, 11.01], [4.31, 0.5, 13.89], [0.24, 9.62, 2.83], [2.66, 2.73, 8.43], [2.53, 13.82, 7.28], [8.89, 0.08, 5.52], [4.38, 0.68, 9.76], [4.45, 8.85, 10.75]], "Te": [[8.6, 9.5, 1.52], [11.19, 1.7, 13.77], [5.19, 2.99, 1.03], [8.22, 7.54, 4.29], [5.69, 5.25, 2.78], [9.72, 11.24, 5.69], [13.36, 3.01, 10.4], [8.61, 7.62, 11.6], [12.96, 9.39, 7.64], [6.7, 7.39, 8.36], [11.7, 0.88, 11.14], [14.24, 12.85, 4.05], [9.03, 4.62, 1.6], [6.05, 1.4, 3.09], [13.7, 6.58, 4.78], [10.48, 13.64, 2.31], [11.66, 4.73, 4.72], [11.66, 11.45, 3.68], [14.13, 12.04, 8.83], [2.17, 2.25, 4.5], [2.53, 9.73, 7.87], [13.57, 1.29, 7.28], [10.01, 11.99, 11.99], [6.13, 9.3, 4.87], [11.61, 5.18, 12.87], [3.56, 5.94, 6.03], [7.26, 9.87, 7.32], [11.33, 6.65, 9.05], [11.72, 3.93, 2.01], [5.96, 8.76, 0.88], [10.72, 8.68, 5.72], [8.63, 2.57, 3.54], [11.84, 13.44, 8.04], [4.82, 3.27, 5.1], [2.77, 0.06, 3.1], [7.82, 5.69, 6.39], [8.17, 3.97, 12.16], [7.82, 10.22, 11.73], [10.07, 7.31, 13.99], [1.11, 1.87, 0.35], [12.2, 4.13, 8.08], [0.86, 5.12, 6.7], [9.15, 1.49, 9.51], [13.23, 0.08, 0.47], [3.29, 6.64, 3.36], [0.84, 3.84, 2.12], [13.18, 1.06, 4.52], [12.97, 6.91, 11.22]]}}, "density": {"method": "The volume that VASP's r²SCAN+rVV10 gave after the learned potential's quench.", "known_error": "It was about 4% under the measured density in 32 chalcogenide glasses and films.", "g_per_cm3": 4.39}, "thermal_conductivity": {"method": "Calculated by the harmonic theory of Allen and Feldman, in r²SCAN+rVV10 without spin, by our plane-wave PAW DFT code. That relaxed the cell's atoms again at its volume, to 0.003 eV/Å, and found its force constants by perturbation theory, at 300 eV and Γ. They were interpolated to 4×4×4 wavevectors. The long-ranged forces of the Born charges are left out in this cell, and the levels there are smeared by 0.05 eV. A mode's diffusivity sums its couplings to the others by the heat flux, and we gave that sum's delta function a Gaussian's standard deviation of 0.44 meV, which is four spacings of the lower half of the modes. The modes have Bose–Einstein statistics, and the structure is frozen at every temperature. Anharmonicity, the long free paths of sound waves, any electrons' heat and a film's interfaces are left out.", "known_error": "It usually reads low, and it failed its check on changes. For about 35 chalcogenide glasses and films at room temperature, it gave a median of about 0.75 of the measured value, and 0.6 to 1.15 for eight in ten. Most bulk selenides read about 0.7, as did Ge₂Sb₂Te₅, the best-measured film, while one laboratory's films and two Te-rich glasses mostly read high. It followed the changes among bulk Ge–Ga–Se glasses, but among like tellurides it did worse than assuming none. Other temperatures are unchecked, and many such glasses soften or crystallise below 600 K.", "at_300_k_w_per_m_k": 0.133, "along_x_y_and_z_at_300_k_w_per_m_k": [0.13, 0.141, 0.129], "by_temperature_w_per_m_k": {"100 K": 0.122, "150 K": 0.128, "200 K": 0.131, "250 K": 0.132, "300 K": 0.133, "400 K": 0.134, "500 K": 0.134, "600 K": 0.135}, "notes_on_the_results": {"cautions": ["Its response to a field was very uneven, or off by over 10% by the program's estimate, so it was run again without the field."]}}, "run_times": ["r²SCAN+rVV10 relaxation, perturbation theory with a field and Allen–Feldman sums in our DFT code (96 atoms): 746 s on 16 vCPUs (AMD EPYC).", "r²SCAN+rVV10 relaxation, perturbation theory and Allen–Feldman sums in our DFT code (96 atoms): 617 s on 16 vCPUs (AMD EPYC)."]}